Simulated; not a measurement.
{"series": "Pt(CH2)(CH3)2(Cp)* → Pt(CH3)2(Cp)* + CH2* (Cp is cyclopentadienyl, C5H5), on the clean faces of conductors", "what_changes": "the face", "about": "These values are gathered from the members' own records, and the series may have further members that aren't given here. A pair of members is compared in the methods that have both. The methods disagree on it if two put it in opposite orders, each by more than any stated margin, and it's otherwise too close to tell if one is within that margin. Signs are counted likewise. A percentage is null where the mean size is within the margin. Agreement between methods doesn't show that they're right.", "quantities": [{"quantity": "the reaction's energy, in eV", "methods_and_checks": ["Plane-wave PAW DFT. rev-vdW-DF2 made the structures and vibrations, from starts that learned potentials proposed, and r²SCAN+rVV10, optB88-vdW and RPBE are single points on those structures. optB88-vdW is close kin to rev-vdW-DF2, so their agreement shows little, and RPBE has no dispersion, so it binds large fragments too weakly. A star marks what is adsorbed. Each fragment is alone in its cell on a clean face, where a film that grows is crowded and rough. Energies are electronic, with no zero-point energy unless they say so. Against 9 binding energies of H, O and small molecules on Ru, Rh and Ir, derived from measurements, the mean absolute error was 0.33 eV (29% of the mean size) in rev-vdW-DF2, 0.49 (43%) in r²SCAN+rVV10, 0.33 (29%) in optB88-vdW and 0.29 (25%) in RPBE. In rev-vdW-DF2, all of them were too strong. RPBE's error is mostly that of NH₃ and two alkanes, which it binds too weakly or not at all. In rev-vdW-DF2, 7 differences between them of over 0.2 eV (0.61 on average) were 25% off, and 100% had the right sign. So rev-vdW-DF2 missed our pass mark (0.2 eV and 25%, with differences under 50% off and 85% right in sign). Trends between faces are barely tested. No measured case had a halogen, a precursor or a large ligand, or was on Mo or a compound. In all 26 whole reactions that were checked against tabulated enthalpies (of metal halides, carbonyls and RuO₄), all four methods put the way from the gaseous precursor to the film too far uphill, by a mean 1.6 to 1.9 eV a molecule (47% to 57% of the mean size). Their spread doesn't show this error, and how it's shared among the steps is unknown."], "members": [{"member": "Pt(111)", "note": "Pt(CH2)(CH3)2(Cp)* has a ring that lies on the slab, and holds its Pt by only one carbon, so it's well on the way to splitting. Pt(CH3)2(Cp)* has a ring that lies on the slab, and holds its Pt by only one carbon, so it's well on the way to splitting.", "rev-vdW-DF2": -0.49, "r²SCAN+rVV10": -0.6, "optB88-vdW": -0.47, "RPBE": -0.56}, {"member": "PtSi(011)", "rev-vdW-DF2": 0.08, "r²SCAN+rVV10": 0.13, "optB88-vdW": 0.18, "RPBE": 0.25}], "agreement": {"margin": 0.05, "all methods but RPBE": {"on_each_member's_sign": {"agree": 2, "disagree": 0}, "on_each_pair's_order": {"agree": 1, "disagree": 0}}, "all methods": {"on_each_member's_sign": {"agree": 2, "disagree": 0}, "on_each_pair's_order": {"agree": 1, "disagree": 0}}, "r²SCAN+rVV10 against rev-vdW-DF2": {"on_each_member's_sign": {"agree": 2, "disagree": 0}, "on_each_pair's_order": {"agree": 1, "disagree": 0}, "mean_difference": -0.03, "mean_absolute_difference_as_percent_of_the_mean_size": 28.1, "mean_absolute_difference_in_changes_between_members_as_percent_of_their_mean_size": 28.1}, "optB88-vdW against rev-vdW-DF2": {"on_each_member's_sign": {"agree": 2, "disagree": 0}, "on_each_pair's_order": {"agree": 1, "disagree": 0}, "mean_difference": 0.06, "mean_absolute_difference_as_percent_of_the_mean_size": 21.1, "mean_absolute_difference_in_changes_between_members_as_percent_of_their_mean_size": 14.0}, "RPBE against rev-vdW-DF2": {"on_each_member's_sign": {"agree": 2, "disagree": 0}, "on_each_pair's_order": {"agree": 1, "disagree": 0}, "mean_difference": 0.05, "mean_absolute_difference_as_percent_of_the_mean_size": 42.1, "mean_absolute_difference_in_changes_between_members_as_percent_of_their_mean_size": 42.1}}}, {"quantity": "the barrier, as the rise from the reactants to the highest of them, the top and the products, in eV", "methods_and_checks": ["Plane-wave PAW DFT. rev-vdW-DF2 made the structures and vibrations, from starts that learned potentials proposed, and r²SCAN+rVV10, optB88-vdW and RPBE are single points on those structures. optB88-vdW is close kin to rev-vdW-DF2, so their agreement shows little, and RPBE has no dispersion, so it binds large fragments too weakly. A star marks what is adsorbed. Each fragment is alone in its cell on a clean face, where a film that grows is crowded and rough. Energies are electronic, with no zero-point energy unless they say so. Against 15 barriers of small molecules on Ru, Rh, Ir and NiAl, derived from measurements (three are those of functionals that match molecular beams, one of them RPBE), the mean absolute error was 0.41 eV (46% of the mean size) in rev-vdW-DF2, 0.50 (55%) in r²SCAN+rVV10, 0.35 (39%) in optB88-vdW and 0.16 (18%) in RPBE. On average rev-vdW-DF2 put the 7 from the gas 0.56 eV (77%) too low, the 5 splittings on the surface 0.29 eV (31%) too low and the 3 recombinations 0.28 eV (22%) too high. In rev-vdW-DF2, 29 differences between them of over 0.2 eV (0.87 on average) were 58% off, and 86% had the right sign. So rev-vdW-DF2 missed our pass mark (0.2 eV and 25%, with differences under 50% off and 85% right in sign). RPBE met it. Trends between faces are barely tested. No measured case had a halogen, a precursor or a large ligand, or was on Mo or a silicide. In all 26 whole reactions that were checked against tabulated enthalpies (of metal halides, carbonyls and RuO₄), all four methods put the way from the gaseous precursor to the film too far uphill, by a mean 1.6 to 1.9 eV a molecule (47% to 57% of the mean size). Their spread doesn't show this error, and how it's shared among the steps is unknown."], "members": [{"member": "Pt(111)", "note": "Pt(CH2)(CH3)2(Cp)* has a ring that lies on the slab, and holds its Pt by only one carbon, so it's well on the way to splitting. Pt(CH3)2(Cp)* has a ring that lies on the slab, and holds its Pt by only one carbon, so it's well on the way to splitting.", "rev-vdW-DF2": 0.25, "r²SCAN+rVV10": 0.23, "optB88-vdW": 0.3, "RPBE": 0.33}, {"member": "PtSi(011)", "rev-vdW-DF2": 1.11, "r²SCAN+rVV10": 1.15, "optB88-vdW": 1.14, "RPBE": 1.12}], "agreement": {"margin": 0.05, "all methods but RPBE": {"on_each_member's_sign": {"agree": 2, "disagree": 0}, "on_each_pair's_order": {"agree": 1, "disagree": 0}}, "all methods": {"on_each_member's_sign": {"agree": 2, "disagree": 0}, "on_each_pair's_order": {"agree": 1, "disagree": 0}}, "r²SCAN+rVV10 against rev-vdW-DF2": {"on_each_member's_sign": {"agree": 2, "disagree": 0}, "on_each_pair's_order": {"agree": 1, "disagree": 0}, "mean_difference": 0.01, "mean_absolute_difference_as_percent_of_the_mean_size": 4.4, "mean_absolute_difference_in_changes_between_members_as_percent_of_their_mean_size": 7.0}, "optB88-vdW against rev-vdW-DF2": {"on_each_member's_sign": {"agree": 2, "disagree": 0}, "on_each_pair's_order": {"agree": 1, "disagree": 0}, "mean_difference": 0.04, "mean_absolute_difference_as_percent_of_the_mean_size": 5.9, "mean_absolute_difference_in_changes_between_members_as_percent_of_their_mean_size": 2.3}, "RPBE against rev-vdW-DF2": {"on_each_member's_sign": {"agree": 2, "disagree": 0}, "on_each_pair's_order": {"agree": 1, "disagree": 0}, "mean_difference": 0.045, "mean_absolute_difference_as_percent_of_the_mean_size": 6.6, "mean_absolute_difference_in_changes_between_members_as_percent_of_their_mean_size": 8.1}}}]}